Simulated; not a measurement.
{"formula": "BiPO4", "space_group": "P2_1/c", "property": "point defect", "of": {"defect": "Pb on Bi's site"}, "method": {"name": "HSE06 supercell at one k-point, with the atoms held where r²SCAN left them after a search in PBEsol, and corrected for its size", "program": "VASP 6.6.1, with our DFT code for the band gap and the permittivities, and pydefect 0.10.1 for the correction"}, "notes": ["Charges from +1 to −1 were calculated, in a supercell of 72 atoms whose images lie 9.5 Å apart. There, at one mean-value k-point, away from Γ, VASP relaxed nine defect structures with PBEsol, and then, with r²SCAN, the best at each charge that the defect held. A relaxation stops, often at its first step in the second functional, once it is predicted to gain under 4 meV more in the first or 8 meV in the second, and that gain is counted. One that runs out of steps may have up to 50 meV left. The size correction (after Kumagai and Oba) uses a static permittivity of 21 to 72 by axis.", "Spin–orbit coupling is left out, and could move a level in the 6p shell of Pb by half an eV or more, though hardly one in its 6s shell.", "Only the nearest neighbours are listed, so longer bonds may be left out.", "In such a compound of Bi, HSE06's gap may be too wide as well as too narrow, and the levels' depths err with it.", "The remaining notes are on the crystal's structure and ground state.", "With spin–orbit coupling a gap in r²SCAN is usually too narrow, so it needn't be nearer the real one than the gap without."], "caution": "Some of these results are doubtful; see the notes after them.", "structure": {"cell": {"a": 6.486, "b": 6.966, "c": 8.172, "beta": 126.43}, "sites": [["Bi", "4e", 0.1979, 0.1429, 0.2858], ["P", "4e", 0.315, 0.6623, 0.2018], ["O", "4e", 0.1418, 0.6577, 0.6233], ["O", "4e", 0.1814, 0.5067, 0.2393], ["O", "4e", 0.3542, 0.6014, 0.0376], ["O", "4e", 0.4072, 0.2042, 0.1155]], "relaxed_in": "r²SCAN", "starting_structure": "a calculated one from the Materials Project"}, "values": {"host_band_gap_eV": 5.33, "stable_charges": null, "transition_levels": [{"charges": "+1/-1", "above_valence_band_eV": null, "below_conduction_band_eV": null}]}, "ground_state": {"method": "r²SCAN", "program": "our DFT code", "energy_above_hull_meV_per_atom": 0, "magnetic_order": "none"}, "notes_on_the_results": {"notes": ["VASP then ran HSE06 on four of the defect's structures and on the perfect cell, with the atoms held. Those are the states that were stable in r²SCAN or might become so, and the hybrid hasn't tested any other charge. The valence-band top is the perfect cell's highest level, moved by r²SCAN's step from its k-point to the true top, and the gap of 5.3 eV is HSE06's by our DFT code. These values leave out spin–orbit coupling, which narrows the ground state's gap by 0.70 eV.", "The study in r²SCAN has these doubts. At a charge of +1, but for the move of the valence-band top to HSE06's, holes are bound hardly more deeply than in the perfect crystal, if at all, and may lie on the host. So that charge isn't counted. Whether a charge more positive than −1 is stable isn't known, since that turns on an energy that this method can't give. The hybrid ran only on its structures, so a level beside a charge of +1 isn't settled here either.", "As the Fermi level rises through the gap, the defect's charge seems to go from +1 to −1. (+1/−1) isn't settled, and came out 1.04 eV above the valence-band top and 4.29 eV below the conduction-band bottom. It takes more than one electron at once (negative U), and there the charge 0 lies 0.19 eV higher.", "Counting from the valence-band top, the study from r²SCAN's energies, in the same gap, has (+1/−1) at 1.13 eV. Not all of that study's levels are settled.", "At a charge of −1, it has 9 O at 2.54 to 2.98 Å, where Bi had 9 O at 2.37 to 3.05 Å. At a charge of +1, it has 8 O at 2.27 to 2.51 Å, where Bi had 8 O at 2.37 to 2.70 Å.", "The remaining notes are on the crystal's structure and ground state.", "Without spin–orbit coupling, a wide gap in r²SCAN of an oxide of Bi is typically within about 10% of the measured edge of absorption."], "on_the_method": {"known_error": "Only two deep acceptors' levels were checked, which were 0.06 and 0.13 eV deeper than measured."}}, "run_times": {"this_property": ["Our DFT code, r²SCAN single point (24 atoms, 36 k-points): 11 s on 4 vCPUs (AMD EPYC).", "Our DFT code, HSE06 single point with band energies (24 atoms, 3×3×3 k-mesh, bands at 4 k-points): 81 s on 16 vCPUs (Intel Xeon).", "Our DFT code, r²SCAN single point with band energies (24 atoms, 72 k-points, bands at 4 k-points): 9 s on 16 vCPUs (Intel Xeon).", "Our DFT code, r²SCAN DFPT Γ-point phonons, permittivity and Born charges with their ground state (24 atoms, 36 k-points, further k-points of its own for the field's response): 58 s on 16 vCPUs (AMD EPYC).", "pydefect, finite-size charge corrections, 19 runs: 2 to 10 s each on 4 vCPUs, summing to 64 s.", "Its runs, timed or not, include those on the perfect crystal, and the semilocal search for the defect's structures."]}}